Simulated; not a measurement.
{"formula": "YZrCu", "space_group": "P4/nmm", "property": "relaxed structure and formation energy", "method": {"name": "r²SCAN", "program": "dft", "known_error": "On alloys and other crystals with few anions or none in our tests, it missed measured formation enthalpies by 0.05 eV per atom and volumes by 1.5% on average. Its competing phases and elements may have used any of our builds. Put on one zero, their energies agreed within 0.13 meV per atom in nine of ten, but about one magnetic run in fifty ended in another state."}, "notes": ["A learned potential took the relaxation's first steps, and DFT finished it. No distortion of lower symmetry was looked for, except any that an order of spins or orbitals brings, so the crystal may be unstable against one.", "The hull is built from a list of measured and predicted phases of these elements, in the same method. Most of those were relaxed by a learned potential and then loosely by DFT, which in a few left the potential's cell as it was.", "In our tests the cohesive energies of 22 transition metals missed by 0.4 eV per atom on average, and a compound carries its elements' errors in proportion.", "The states at the Fermi level are averaged over about 0.1 eV.", "The formation energy is relative to hcp Y (ferromagnetic in r²SCAN, unlike the real metal; the moments lower that metal by about 40 meV per Y atom), ω-Zr (lower in r²SCAN than its usual form) and fcc Cu.", "Our list of phases has no other structure of this formula, so none was compared."], "structure": {"origin_choice": 2, "cell": {"a": 4.489, "c": 6.735}, "sites": [["Y", "2c", 0.25, 0.25, 0.3744], ["Zr", "2a", 0.75, 0.25, 0], ["Cu", "2c", 0.25, 0.25, 0.7747]], "relaxed_in": "r²SCAN", "before_relaxation": {"source": "a calculated one from the Alexandria database", "space_group": "P4/nmm", "origin_choice": 2, "cell": {"a": 4.458, "c": 6.889}, "sites": [["Y", "2c", 0.25, 0.25, 0.3689], ["Zr", "2a", 0.75, 0.25, 0], ["Cu", "2c", 0.25, 0.25, 0.7658]]}}, "values": {"formation_energy_eV_per_atom": -0.105, "energy_above_hull_meV_per_atom": 57, "cohesive_energy_eV_per_atom": 4.67, "band_gap_eV": 0.0, "states_at_fermi_level_per_eV_per_atom": 0.53, "unenhanced_sommerfeld_coefficient_mJ_per_K2_per_mol_of_atoms": 1.24, "density_g_per_cm3": 5.96, "volume_Å3_per_atom": 22.62, "magnetic_order": "none", "dimensions_of_bonding": 3, "is_polar": false, "nearest_neighbours_Å": {"Y–Cu": 2.7, "Zr–Cu": 2.71}, "neighbours": {"Y": "5 Cu (1 at 2.70 and 4 at 3.33 Å), 4 Zr at 3.38 Å and 4 Y at 3.60 Å", "Zr": "4 Cu at 2.71 Å, 4 Zr at 3.17 Å and 4 Y at 3.38 Å [distorted cuboctahedron]", "Cu": "5 Y (1 at 2.70 and 4 at 3.33 Å) and 4 Zr at 2.71 Å"}, "lowest_mixture_of_other_formulas": [{"formula": "YCu", "space_group": "Pnma", "share_of_atoms": 0.667, "formation_energy_eV_per_atom": -0.242, "structure_is_from": "the Materials Project"}, {"formula": "Zr", "share_of_atoms": 0.333}], "energy_above_that_mixture_meV_per_atom": 57}, "notes_on_the_results": {"notes": ["No lower state came from starting with parallel or opposed spins. The first, coarse run had moments, which died in the relaxation."]}, "run_times": {"relaxation_and_ground_state": ["The learned potential PET-MAD, first guess at the structure, which DFT may not use (6 atoms): 11 s on 4 vCPUs (AMD EPYC).", "r²SCAN single point, 10 runs: from 8 s (6 atoms, 64 k-points, spin-polarised) to 35 s (12 atoms, 128 k-points, spin-polarised, light settings) on 4 vCPUs (Intel Xeon), summing to 3.3 min.", "r²SCAN single point (12 atoms, 128 k-points, spin-polarised, light settings): 25 s on 16 vCPUs (Intel Xeon).", "r²SCAN relaxation, 2 runs (6 atoms, 294 k-points, spin-polarised, 6 steps): 27 to 41 s each on 16 vCPUs (Intel Xeon).", "r²SCAN single point with band energies (6 atoms, 288 k-points, bands at 160 k-points): 18 s on 4 vCPUs (Intel Xeon).", "Together these used 40 vCPU-minutes."]}}